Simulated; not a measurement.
{"formula": "TlInSe2", "space_group": "I4/mcm", "property": "the elastic constants, and the bulk, shear and Young's moduli", "method": {"name": "small strains, starting from the crystal as relaxed in LAK", "program": "VASP 6.6.1", "run_in": "LAK", "as_run": ["VASP strained the relaxed crystal, in LAK."], "by_quantity": ["bulk modulus: LAK, Hill's mean"], "in_general": "The cell is strained slightly along each independent direction, its atoms are relaxed, and the elastic constants are read from the stresses, in the ground state's own method and magnetic order. The moduli are Hill's means for a dense polycrystal at 0 K. They say how a perfect crystal gives at first, and nothing of when it yields or breaks. Our DFT code, VASP or ABINIT gives the forces and stresses, and our own scripts fit the constants to them. Outside our DFT code they also relax the atoms, and they correct VASP's stress for its cutoff.", "caveats": ["The moduli of chains, molecules or separate atoms can depend strongly on how dispersion forces are treated. In our tests on seven such crystals, rVV10 multiplied r²SCAN's bulk modulus by 1.0 to 2.1, most in a noble gas and least in those with hydrogen bonds."]}, "notes": ["VASP strained the relaxed crystal, in LAK.", "The moduli of chains, molecules or separate atoms can depend strongly on how dispersion forces are treated. In our tests on seven such crystals, rVV10 multiplied r²SCAN's bulk modulus by 1.0 to 2.1, most in a noble gas and least in those with hydrogen bonds."], "values": {"bulk_modulus_in_GPa": 24, "shear_modulus_in_GPa": 11, "Young's_modulus_in_GPa": 28}, "structure": {"cell": {"a": 8.428, "c": 7.04}, "sites": [["Tl", "4a", 0, 0, 0.25], ["In", "4b", 0, 0.5, 0.25], ["Se", "8h", 0.1663, 0.6663, 0]], "relaxed_in": "LAK", "starting_structure": "a measured one from the Crystallography Open Database"}, "notes_on_the_results": {"notes": ["Elastic constants in GPa (atoms relaxed under strains of about 1%, x along a and y in the plane of a and b): C₁₁ = 34.6, C₁₂ = 15.8, C₁₃ = 13.0, C₃₃ = 74.7, C₄₄ = 7.4, C₆₆ = 9.6.", "A polycrystal, by Hill's mean: bulk modulus 24.2 GPa, shear modulus 10.6 GPa, Young's modulus 27.7 GPa, Poisson's ratio 0.31."]}, "run_times": {"this_calculation": ["The learned potential PET-OMat, finite-difference Hessian to precondition DFT's relaxation, 5 runs (8 atoms): 7 to 10 s each on 4 vCPUs (AMD EPYC), summing to 47 s.", "VASP, LAK relaxation in a fixed cell for the elastic constants, 4 runs (8 atoms, 72 k-points): from 3.6 min (3 steps) to 18 min (15 steps) on 16 vCPUs, summing to 32 min.", "VASP, LAK relaxation in a fixed cell for the elastic constants (8 atoms, 72 k-points, 1 step): 3.0 min on 4 vCPUs (AMD EPYC).", "Together these used 8.8 vCPU-hours."]}}